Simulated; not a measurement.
{"formula": "Rb2TlUCl8", "space_group": "P2/m", "property": "orbital make-up of the electronic states", "method": {"name": "r²SCAN+U (U = 1 eV on uranium), with Löwdin's projections of the states", "program": "dft", "known_error": "We haven't tested it with a U on an f shell, and without a U another choice of orbitals often changes a share by 10 to 60% of itself, and typically moves a centre by 0.1 eV, or by 0.3 for an early metal's d and 0.7 for a metal's p."}, "notes": ["The DFT code projects the states on free atoms' orbitals, made orthogonal by Löwdin's method, and our own script averages over energy, so counts and shares are approximate.", "A shell's centre is the mean energy of the middle 80% of its filled states, over all its element's atoms, and its marks are the means around their 10% and 90% points. Its count includes its share of the bonds, so a formally empty shell has one too.", "Energies are from the valence-band top, and states are counted down to −12 eV, or −17 for Rb 4p, Tl 6s, Tl 6p, U 6d and Cl 3p. A shell may have gaps between its marks, so its centre is a mean and needn't be a level. Weight in a distant band can pull a mark far out, and the centre too.", "The U lowers the filled states of the shell that it acts on and raises the empty ones, so these figures depend on its size.", "In reality the 5f states of U are much changed by spin–orbit coupling and by correlation, which are left out, so their figures are only a rough guide.", "The shares of the highest filled and the lowest empty state are means over any states that are degenerate with them. Those within 0.3 eV can differ, since a flatter band nearby can outweigh that state.", "The rest of the states lies in shells that aren't named, such as most elements' outer s, or in no orbital, as between the atoms. Most metals' empty p shells aren't projected on, so their neighbours' counts and shares take in part of that weight.", "The d shell of U is wide enough to take in part of the neighbours' states, so its weight in the filled states can be too high.", "These states are calculated without spin–orbit coupling, which would split Rb 4p and Tl 6p.", "The remaining notes are on the crystal's structure and ground state.", "The ground state's moments on uranium are the spins alone, without the orbital moments that spin–orbit coupling brings. The real moments on uranium, and their order, may be quite different, or they may vanish.", "In our tests on UO₂, CeO₂ and CeF₃, the gap in r²SCAN+U was about 1 to 3 eV too narrow (against the measured gaps in Chen and Kaltsoyannis, J. Phys. Chem. C 126, 11426, 2022; Lukens et al., Chemical Science, 2023; and Itoh et al., Journal of Luminescence, 2009).", "With spin–orbit coupling a gap in r²SCAN+U is usually too narrow, so it needn't be nearer the real one than the gap without.", "r²SCAN+U can choose the wrong magnetic order, or give one to a crystal that really has none."], "caution": "The crystal's structure or ground state is in some doubt; see the notes after the results.", "structure": {"cell": {"a": 6.078, "b": 9.667, "c": 7.835, "beta": 90.01}, "sites": [["Rb", "2i", 0, 0.2381, 0], ["Tl", "1g", 0.5, 0, 0.5], ["U", "1h", 0.5, 0.5, 0.5], ["Cl", "2m", 0.1444, 0, 0.2391], ["Cl", "2n", 0.275, 0.5, 0.2232], ["Cl", "4o", 0.2591, 0.312, 0.6235]], "relaxed_in": "r²SCAN+U (U = 1 eV on uranium)", "starting_structure": "a calculated one from the Alexandria database"}, "values": {"filled_shells": {"Rb 4p": {"electrons_per_atom": 6.0, "centre_eV": -9.88, "lower_mark_eV": -10.0, "upper_mark_eV": -9.8}, "Tl 6s": {"electrons_per_atom": 2.0, "centre_eV": -3.51, "lower_mark_eV": -4.7, "upper_mark_eV": -0.2}, "Tl 6p": {"electrons_per_atom": 0.6, "centre_eV": null, "lower_mark_eV": null, "upper_mark_eV": -1.0}, "U 6d": {"electrons_per_atom": 2.4, "centre_eV": null, "lower_mark_eV": null, "upper_mark_eV": -3.7}, "U 5f": {"electrons_per_atom": 2.6, "centre_eV": -2.67, "lower_mark_eV": -3.4, "upper_mark_eV": -1.9}, "Cl 3p": {"electrons_per_atom": 5.4, "centre_eV": -2.75, "lower_mark_eV": -4.4, "upper_mark_eV": -0.8}}, "shares_within_0.3_eV_of_the_valence_band_top_percent": {"Cl 3p": 79, "Tl 6s": 17, "U 5f": 1, "the rest": 3}, "shares_within_0.3_eV_of_the_conduction_band_bottom_percent": {"U 5f": 74, "Cl 3p": 23, "the rest": 3}, "shares_of_the_highest_filled_state_percent": {"Cl 3p": 79, "Tl 6s": 17, "U 5f": 1, "the rest": 2}, "shares_of_the_lowest_empty_state_percent": {"U 5f": 77, "Cl 3p": 19, "the rest": 4}, "other_spins_edge_below_the_valence_band_top_eV": 0.0, "other_spins_edge_above_the_conduction_band_bottom_eV": 0.46, "top_and_bottom_have_opposite_spins": false}, "ground_state": {"method": "r²SCAN+U", "program": "dft", "energy_above_hull_meV_per_atom": 102, "magnetic_order": "ferromagnetic", "kind_of_order_is_decided_in_this_method": false}, "notes_on_the_results": {"notes": ["Part of Tl 6p lies far down, among the s bands, which pull its lower mark down to −13.9 eV, and can pull its centre too, which comes out at −4.25 eV, so neither is given as a value.", "Part of U 6d lies far down, among the s bands, which pull its lower mark down to −15.7 eV, and can pull its centre too, which comes out at −6.44 eV, so neither is given as a value.", "The highest energy at which Rb 4p holds most of the states is −9.73 eV, and the next band begins 4.95 eV above that.", "The remaining notes are on the crystal's structure and ground state.", "The crystal's relaxation moved far from the starting structure.", "The magnetic order is undecided, since the lowest states are too close to rank with confidence.", "The electrons with a U may settle in several states, and this is the lowest that a search found in this cell."]}, "run_times": {"this_property": ["r²SCAN+U single point with density of states (12 atoms, 60 k-points, 378-point k-mesh for the density of states, spin-polarised): 2.6 min on 16 vCPUs (Intel Xeon)."]}}